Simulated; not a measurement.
{"formula": "Y2HgI6", "space_group": "P-31m", "property": "band gap", "method": {"name": "HSE06, without phonons or spin–orbit coupling, but for the values that name the coupling", "program": "dft", "known_error": "In our tests on 150 semiconductors to which it gave 1 to 4 eV, HSE06 missed the measured gap by 0.3 eV on average, and was up to about 1 eV too narrow in ionic ones."}, "notes": ["HSE06's band edges were sought on its k-mesh, at points where the ground state's bands lie at or near their edges, and where its own levels pointed to a narrower gap. So a place that symmetry doesn't fix is usually taken from those bands, and is only rough.", "The change that spin–orbit coupling makes to the gap is from HSE06 made self-consistent with it.", "Coordinates of k are in the reciprocal axes of the conventional cell."], "caution": "The crystal's structure or ground state is in some doubt; see the notes after the results.", "values": {"band_gap_eV": 2.53, "gap_type": "indirect", "valence_top_at": "A", "conduction_bottom_at": "L", "least_direct_gap_eV": 2.95, "least_direct_gap_at": "near k = (0.67, −0.33, 0.12)", "band_gap_with_spin_orbit_eV": 2.49, "least_direct_gap_with_spin_orbit_eV": 2.93}, "structure": {"cell": {"a": 7.587, "c": 8.603}, "sites": [["Y", "2c", "1/3", "2/3", 0], ["Hg", "1b", 0, 0, 0.5], ["I", "6k", 0.3539, 0, 0.2059]], "relaxed_in": "r²SCAN+rVV10", "starting_structure": "a calculated one from the Alexandria database"}, "ground_state": {"method": "r²SCAN+rVV10", "program": "dft", "energy_above_hull_meV_per_atom": 86, "band_gap_eV": 2.14, "band_gap_with_spin_orbit_eV": 2.1, "magnetic_order": "none"}, "notes_on_the_results": {"notes": ["The remaining notes are on the crystal's structure and ground state.", "The crystal's strongest bonds, judged by their lengths, formed layers before its relaxation, and now form a three-dimensional network."]}, "run_times": {"this_property": ["HSE06 single point with band energies, 2 runs (9 atoms): 28 s (12 k-points, bands at 3 k-points) and 30 s (3×3×3 k-mesh, bands at 5 k-points) on 16 vCPUs (Intel Xeon).", "HSE06+SOC single point with band energies (9 atoms, 12 k-points, bands at 3 k-points): 3.0 min on 32 vCPUs (Intel Xeon).", "Together these used 1.8 vCPU-hours."]}}